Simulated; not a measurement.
{"formula": "Sr2GdRuO6", "space_group": "P2_1/c", "property": "magnetic ground state among collinear orders", "method": {"name": "r²SCAN", "program": "dft", "known_error": "On compounds whose moments are Gd's in our tests, it told rightly whether a magnet has a net moment or is an antiferromagnet in 74 of 88, and gave a net moment to 14 of the 68 antiferromagnets. Its competing phases and elements may have used one too. Put on one zero, their energies agreed within 0.13 meV per atom in nine of ten, but about one magnetic run in fifty ended in another state."}, "notes": ["The moments are spins alone, and a site's is that within a sphere whose radius is about 0.4 of its atom's shortest bond. That holds only a third to three quarters of a 4d or 5d ion's spin.", "A label such as O1 counts that element's sites, in the structure's order."], "caution": "Some of these results are doubtful; see the notes after them.", "structure": {"cell": {"a": 5.792, "b": 5.852, "c": 10.013, "beta": 124.9}, "sites": [["Sr", "4e", 0.2596, 0.0374, 0.7507], ["Gd", "2a", 0, 0, 0], ["Ru", "2d", 0.5, 0, 0.5], ["O", "4e", 0.1922, 0.0203, 0.2689], ["O", "4e", 0.2713, 0.6959, 0.0397], ["O", "4e", 0.3498, 0.23, 0.0422]], "relaxed_in": "r²SCAN", "starting_structure": "a calculated one from the Materials Project"}, "values": {"magnetic_order": "antiferromagnetic", "kind_of_order_is_decided_in_this_method": true, "net_moment_μB_per_formula_unit": 0.0, "site_moments_μB": {"Gd": [6.82, -6.82], "Ru": [1.6, -1.6], "O1": [0.11, -0.11], "O2": [0.1, -0.1], "O3": [0.09, -0.09]}, "list_of_orders": [{"order": "the ground state's order (spins opposed in 2/3 of the Ru–Ru pairs at 5.80 Å, half at 5.84 Å and all at 5.86 Å)", "energy_meV_per_magnetic_atom": -35}, {"order": "spins opposed in 2/3 of the Ru–Ru pairs at 5.80 Å, all at 5.84 Å and none at 5.86 Å", "energy_meV_per_magnetic_atom": -35}, {"order": "spins opposed in 1/3 of the Ru–Ru pairs at 5.80 Å, half at 5.84 Å and all at 5.86 Å", "energy_meV_per_magnetic_atom": -33}, {"order": "spins opposed in 1/3 of the Ru–Ru pairs at 5.80 Å, half at 5.84 Å and none at 5.86 Å", "energy_meV_per_magnetic_atom": -33}, {"order": "Gd opposed to Ru", "energy_meV_per_magnetic_atom": -29}, {"order": "spins opposed in all of the Ru–Ru pairs at 5.80 Å, none at 5.84 Å and none at 5.86 Å", "energy_meV_per_magnetic_atom": -28}, {"order": "parallel spins", "energy_meV_per_magnetic_atom": 0}]}, "ground_state": {"method": "r²SCAN", "program": "dft", "energy_above_hull_meV_per_atom": 0}, "notes_on_the_results": {"notes": ["By their coarse meshes of k-points, the list's energies can be several meV off.", "Ru spins are opposed in 2/3 of the Ru–Ru pairs at 5.80 Å and in half at 5.83 Å. Gd spins are opposed in 2/3 of the Gd–Gd pairs at 5.80 Å and in half at 5.83 Å. The spins form alternating (111) layers, 2.9 Å apart.", "This is the lowest state found from 20 collinear starts. The list's distances and energies, per Gd or Ru atom, are from rougher runs with fewer k-points, on the structure relaxed from parallel spins. With the two compared states relaxed and with the full k-points, this state lies 36 meV per Gd or Ru atom below parallel spins. In rougher runs, whose k-points may differ, another magnetic order has nearly the lowest one's energy, and a gap in r²SCAN that is about 0.4 eV wider. The list leaves out further states, from −32 up.", "Without a U, the gap in r²SCAN of a compound with moments on an open d shell can be several times too narrow.", "The ground state leaves out spin–orbit coupling, which is strong on Ru, and can change or remove the moments, and with them the order and any gap."]}}